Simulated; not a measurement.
{"formula": "Rb4IrO6", "space_group": "R-3c", "property": "orbital make-up of the electronic states", "method": {"name": "r²SCAN, with Löwdin's projections of the states", "program": "our DFT code", "known_error": "In our tests on 61 crystals, our DFT code and VASP agreed within 0.05 eV on a centre and 1 point on a share nine times in ten, but another choice of orbitals often changes a share by 10 to 60% of itself, and typically moves a centre by 0.1 eV, or by 0.3 for an early metal's d and 0.7 for a metal's p."}, "notes": ["Our DFT code projects the states on free atoms' orbitals, made orthogonal by Löwdin's method, and our own script averages over energy, so counts and shares are approximate.", "A shell's centre is the mean energy of the middle 80% of its filled states, over all its element's atoms, and its marks are the means around their 10% and 90% points. Its count includes its share of the bonds, so a formally empty shell has one too.", "What a shell has below the lowest energy that is counted, as in the 2s bands of N, O and F, is left out, so its count can be short.", "Energies are from the Fermi level, and states are counted down to −12 eV, or −17 for Rb 4p. A shell may have gaps between its marks, so its centre is a mean and needn't be a level. Weight in a distant band can pull a mark far out, and the centre too.", "Densities of states are of both spins, and are converged to about 5%, except beside narrow peaks and in dips. Those at the Fermi level are averaged over about 0.1 eV, so beside a steep edge they take in its tail.", "The empty d shell of Rb isn't projected on, though those of Ca, Sr and Ba are. So the other atoms' figures take in part of that weight, and can read up to about a fifth higher than they would beside one of those three.", "The rest of the states lies in shells that aren't named, such as most elements' outer s, or in no orbital, as between the atoms. Most metals' empty p shells aren't projected on, so their neighbours' counts and shares take in part of that weight.", "These states are calculated without spin–orbit coupling, which would split Ir 5d and Rb 4p.", "The remaining notes are on the crystal's structure and ground state.", "Without a U, r²SCAN can turn an insulating oxide or halide with moments into a metal.", "The magnetic orders were compared without spin–orbit coupling, which is strong on Ir, and can change which is lowest.", "r²SCAN can give a metal moments that are too large, or that the real one lacks, and can choose the wrong order."], "caution": "The crystal's structure or ground state is in some doubt; see the notes after the results.", "values": {"filled_shells": {"Rb 4p": {"electrons_per_atom": 5.9, "centre_eV": -10.3, "lower_mark_eV": -10.7, "upper_mark_eV": -10.0}, "Ir 5d": {"electrons_per_atom": 5.7, "centre_eV": -6.28, "lower_mark_eV": -6.7, "upper_mark_eV": -3.9}, "O 2p": {"electrons_per_atom": 4.9, "centre_eV": -2.59, "lower_mark_eV": -6.1, "upper_mark_eV": -1.1}}, "states_at_the_fermi_level_per_eV_per_atom": 0.26, "mean_states_per_eV_per_atom_in_ranges_from_the_fermi_level": {"−1.5 to 0 eV": 0.54, "−0.3 to 0 eV": 0.3, "0 to 0.3 eV": 0.78, "0 to 1.5 eV": 0.3}, "shares_at_the_fermi_level_percent": {"O 2p": 61, "Ir 5d": 33, "the rest": 5}, "states_at_the_fermi_level_per_eV_per_atom_of_its_element": {"Ir 5d": 0.97, "O 2p": 0.3}}, "structure": {"cell": {"a": 10.463, "c": 13.44}, "sites": [["Rb", "6a", 0, 0, 0.25], ["Rb", "18e", 0.3574, 0, 0.25], ["Ir", "6b", 0, 0, 0], ["O", "36f", 0.0146, 0.1535, 0.4188]], "relaxed_in": "r²SCAN", "starting_structure": "a calculated one from the Alexandria database"}, "ground_state": {"method": "r²SCAN", "program": "our DFT code", "energy_above_hull_meV_per_atom": 22, "magnetic_order": "ferromagnetic", "kind_of_order_is_decided_in_this_method": false}, "notes_on_the_results": {"notes": ["Within 1.5 eV of the Fermi level the density of states, per eV and atom and averaged over about 0.1 eV, is highest (2.28) at −1.25 eV. It stays above half of that from −1.43 to −1.12 eV. Within 1.5 eV of the Fermi level it is lowest (0.000) at the upper end of that range.", "The remaining notes are on the crystal's structure and ground state.", "The magnetic order is undecided, since the lowest states are too close to rank with confidence.", "A distortion to a lower symmetry strains the crystal by up to 0.5% and shifts atoms by up to 0.04 Å, which is averaged out in the structure that is given.", "The ground state's Fermi level lies about 0.2 eV above a gap of about 0.3 eV, with 2 electrons between them for every 22 atoms.", "Spin–orbit coupling takes the ground state's density of states at the Fermi level from 0.26 to 0.40 per eV per atom."]}, "run_times": {"this_property": ["Our DFT code, r²SCAN single point with density of states (22 atoms, 5×5×5 k-mesh, 9×9×9 k-mesh for the density of states, spin-polarised): 6.8 min on 16 vCPUs (Intel Xeon)."]}}